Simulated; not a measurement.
{"formula": "Nb2Ni2Pd", "space_group": "P4/mbm", "property": "Bader charges", "method": {"name": "r²SCAN, with Bader's analysis of the density", "program": "our DFT code", "known_error": "In our tests on over 100 crystals, our DFT code's and VASP's mean charges of an element differed by 0.01 e in the median, and by about 0.3 e at most, in perchlorates, where our DFT code's match a calculation with all the electrons."}, "notes": ["A Bader charge is not an oxidation state: in a salt it's usually smaller, and in an alloy it also counts how the atoms share the space.", "Our own script averages the atoms' charges, and gives any maximum of the density on a bond between two like atoms of a non-metal or metalloid to those atoms.", "Electrons between the atoms, as in an electride, count as an atom's unless the density has a maximum there."], "structure": {"cell": {"a": 6.693, "c": 3.216}, "sites": [["Nb", "4g", 0.1743, 0.6743, 0], ["Ni", "4h", 0.3736, 0.8736, 0.5], ["Pd", "2b", 0, 0, 0.5]], "relaxed_in": "r²SCAN", "starting_structure": "a calculated one from the Alexandria database"}, "values": {"mean_charges_e": {"Nb": 1.3, "Ni": -0.89, "Pd": -0.82}, "mean_basin_volumes_Å3": {"Nb": 13.4, "Ni": 13.5, "Pd": 18.3}}, "ground_state": {"method": "r²SCAN", "program": "our DFT code", "energy_above_hull_meV_per_atom": 67, "magnetic_order": "none"}, "run_times": {"this_property": ["Our DFT code, r²SCAN single point with Bader charges (10 atoms, 648 k-points): 30 s on 4 vCPUs (AMD EPYC)."]}}